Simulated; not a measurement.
{"formula": "MoCoIr2", "space_group": "Amm2", "property": "magnetic moments under pressure", "method": {"name": "r²SCAN, from cells of slightly less and more volume with the shape and atoms relaxed, at 0 K", "program": "dft", "known_error": "In our tests of r²SCAN on three strongly magnetic metals, the net moment's fall with pressure was within 12% of the measured one in two of them, but three times too small in YFe₂, and in 29 crystals whose d ln m/d ln V was 1 or more, another meta-GGA found no magnetic order in half, and typically differed by a factor of two in the rest."}, "notes": ["The values leave out spin–orbit coupling.", "The remaining notes are on the crystal's structure and ground state.", "r²SCAN puts the magnetic metals Cr, Fe and Co too low in energy beside many of their compounds, so one that has been made can seem unstable, most of all where that element is among its competing phases.", "r²SCAN can give a metal moments that are too large, or that the real one lacks, and can choose the wrong order."], "structure": {"cell": {"a": 4.307, "b": 5.437, "c": 9.343}, "sites": [["Mo", "2a", 0, 0, 0], ["Mo", "2b", 0.5, 0, 0.3296], ["Co", "4d", 0, 0.2479, 0.2485], ["Ir", "2a", 0, 0, 0.4976], ["Ir", "2b", 0.5, 0, 0.8333], ["Ir", "4e", 0.5, 0.2501, 0.5893]], "relaxed_in": "r²SCAN", "starting_structure": "a calculated one from the Open Quantum Materials Database"}, "values": {"log_moment_slope_with_log_volume": 1.87, "hydrostatic_bulk_modulus_GPa": 306}, "ground_state": {"method": "r²SCAN", "program": "dft", "energy_above_hull_meV_per_atom": 43, "magnetic_order": "antiferromagnetic"}, "notes_on_the_results": {"notes": ["With 2% less and more volume (steps of 0.02 in ln V), and the shape and atoms relaxed, in the same magnetic order, the pressure changes by +6.42 and −5.84 GPa, which is a bulk modulus of 306 GPa. Each 1% of volume changes a by 0.33%, b by 0.32% and c by 0.34%.", "The integral of the spin density's size, which is 0.53 μB per atom, changes by −3.87% when squeezed and by +3.60% when stretched, so d ln m/d ln V is 1.87."]}, "run_times": {"this_property": ["r²SCAN relaxation in a fixed cell, 6 runs (16 atoms, 392 k-points, spin-polarised): from 64 s (3 steps) to 98 s (4 steps) on 16 vCPUs (Intel Xeon), summing to 8.4 min."]}}